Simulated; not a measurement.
{"material": "amorphous B₄₃N₂₉C₂₈ at 3.231 g/cm³", "family": "covalent amorphous films", "design": {"base": "B", "second": "N", "second_percent": 29, "third": "C", "third_percent": 28, "fourth": null, "fourth_percent": 0, "packing": 95}, "nominal_atomic_percent": {"B": 43.0, "C": 28.0, "N": 29.0}, "method": "One cell of this glass, which learned potentials quenched from the melt and DFT then relaxed. One cell's values scatter about the glass's. Springs hindered gas molecules from forming while it was hot, and where there is Si they also hinder any O from bonding to C or H. The density is an input. So fast a quench leaves far more dangling bonds than a real film has, and the composition may really crystallise or unmix. VASP then calculated the cells in r²SCAN+rVV10 at one k-point, without spin. A cell counts as relaxed if no force is over 0.15 eV/Å. A learned potential proposes how the ions follow a strain or a field, and directions in which it slides are pinned. That can leave one cell's modulus a fifth too high. The moduli are Voigt's averages, an upper bound. Neighbours are counted within 0.4 Å of the sum of their covalent radii but not across four-membered rings, and their means are over the atoms other than hydrogen. The mean bond length averages each kind of bond's median, and leaves out bonds to hydrogen. The formation energy is from the elements' crystals and molecules, whose runs had their own cutoff and k-meshes, with no correction. The electrons' responses are plain r²SCAN's. The spectrum is of independent electrons on a finer mesh, with the empty bands raised by HSE06's shift. The index is at 633 nm, from ε∞ in a finite field, with that spectrum's dispersion. A defect's absorption can pull a cell's index below √ε∞.", "check_against_measurements": {"summary": "Against measurements on deposited films, at their measured densities, this method's mean error, and its root-mean-square error in a change, were: Young's modulus 15% high and 31% (9 cases, and 4 with no value); index 31% high and 76% (10 cases, and 7 with no value); dielectric constant κ 4% low and 23% (13 cases, and 1 with no value). Over amorphous materials of all sorts, they were 1% high and 2% for 50 bond lengths, and 1% high and 13% for 53 coordination numbers. The index did no better than predicting no change. No formation energy or thermal conductivity was compared.", "properties": {"Young's modulus": {"bar": "missed, with an error in a change of 31%, against a bar of 22% and 143% for predicting no change", "least_change_taken_as_resolved": "37%"}, "dielectric constant κ": {"bar": "missed, with an error in a change of 23%, against a bar of 15% and 40% for predicting no change", "least_change_taken_as_resolved": "27%"}, "mean bond length": {"bar": "missed, with an error in a change of 2.7% among films, against a bar of 2% and 22% for predicting no change", "least_change_taken_as_resolved": "4%"}, "mean coordination number": {"bar": "missed, with an error in a change of 13% (15% among films), against a bar of 10% and 69% for predicting no change", "least_change_taken_as_resolved": "17%"}}, "failed": {"refractive index": "an error in a change of 76%, against a bar of 3.5% and 18% for predicting no change"}}, "atoms_in_the_cell": {"B": 43, "C": 28, "N": 29}, "density_g_per_cm3": 3.231, "mean_coordination": 3.98, "mean_bond_length_angstrom": 1.552, "formation_energy_ev_per_atom": -0.193, "pressure_gpa": 23.947, "refractive_index": 2.549, "electronic_dielectric_constant": 6.658, "hse06_gap_between_levels_at_gamma_ev": 1.759, "failures": ["It gave no ions' response. The learned potential, which proposes the ions' moves, kept sliding into other minima.", "It gave no elastic constants. The learned potential, which proposes the ions' moves, kept sliding into other minima."], "structure_from_the_learned_potential": {"cubic_cell_side_angstrom": 8.529, "positions_angstrom": {"B": [[1.712, 1.345, 5.665], [1.647, 6.063, 8.162], [3.462, 6.397, 0.424], [6.813, 4.009, 0.282], [1.556, 5.497, 5.849], [5.752, 6.977, 6.2], [5.391, 2.131, 8.06], [2.645, 3.882, 4.398], [4.255, 5.165, 3.009], [1.131, 2.559, 8.202], [5.565, 7.735, 0.215], [2.193, 6.429, 3.833], [7.343, 7.934, 6.941], [7.892, 8.372, 3.546], [1.459, 7.81, 5.183], [2.408, 0.057, 0.498], [8.121, 2.673, 7.541], [3.129, 6.222, 6.224], [0.146, 3.851, 4.609], [1.251, 3.954, 6.882], [7.308, 1.941, 1.334], [4.806, 2.594, 4.683], [5.783, 6.671, 3.792], [8.153, 4.288, 1.966], [6.208, 3.882, 6.514], [7.818, 7.183, 2.217], [5.825, 3.493, 2.457], [7.639, 0.171, 1.352], [3.966, 8.077, 5.028], [0.527, 0.112, 0.417], [7.98, 6.247, 4.757], [3.279, 3.872, 0.055], [5.156, 5.206, 7.706], [5.87, 6.094, 1.454], [4.947, 4.794, 5.453], [6.261, 0.83, 2.17], [5.562, 0.41, 4.452], [4.208, 7.991, 2.272], [0.439, 0.925, 7.266], [7.785, 5.817, 7.272], [2.085, 4.617, 2.043], [6.398, 4.371, 4.553], [3.561, 2.985, 6.524]], "C": [[7.892, 6.998, 8.288], [0.66, 6.559, 1.798], [4.777, 1.827, 0.992], [0.707, 7.029, 0.373], [1.89, 7.232, 2.44], [5.016, 0.296, 1.278], [8.518, 2.56, 3.738], [1.603, 0.896, 1.489], [3.627, 1.731, 4.156], [4.795, 3.458, 7.456], [3.809, 0.445, 6.464], [1.492, 0.08, 2.637], [6.965, 7.295, 0.85], [3.71, 3.02, 1.379], [7.3, 6.966, 3.596], [6.679, 4.654, 1.653], [1.503, 0.074, 6.575], [2.441, 2.485, 3.592], [3.208, 1.608, 5.759], [1.156, 1.764, 4.217], [0.926, 0.307, 3.913], [7.083, 1.727, 5.697], [7.189, 2.043, 4.177], [2.352, 3.0, 2.091], [8.457, 2.723, 2.135], [2.723, 8.358, 7.421], [5.173, 0.869, 6.938], [1.22, 2.32, 1.368]], "N": [[4.932, 6.669, 2.561], [4.469, 3.919, 2.242], [7.042, 2.538, 0.004], [4.911, 6.194, 0.281], [5.827, 8.095, 7.294], [0.93, 6.44, 4.862], [4.685, 5.853, 6.416], [5.65, 1.421, 5.635], [5.865, 2.18, 1.874], [6.746, 0.799, 3.616], [6.122, 3.053, 3.976], [2.348, 3.258, 7.557], [7.725, 4.824, 4.564], [5.332, 5.276, 4.113], [0.764, 5.313, 7.178], [6.674, 4.825, 7.588], [7.787, 0.697, 6.37], [2.772, 5.11, 3.401], [7.399, 2.953, 6.301], [2.901, 7.166, 4.99], [2.642, 5.152, 0.598], [7.266, 6.624, 6.095], [4.133, 0.415, 3.767], [2.976, 7.488, 1.427], [0.708, 5.137, 2.006], [2.84, 6.873, 7.565], [5.378, 7.577, 4.93], [3.918, 3.759, 5.245], [1.406, 4.061, 5.335]]}}, "structure_relaxed_by_dft": {"cubic_cell_side_angstrom": 8.529, "positions_angstrom": {"B": [[1.657, 1.39, 5.597], [1.661, 6.1, 8.189], [3.484, 6.385, 0.422], [6.747, 3.976, 0.146], [1.57, 5.455, 5.896], [5.753, 7.021, 6.199], [5.256, 2.191, 8.036], [2.601, 3.863, 4.457], [4.238, 5.173, 3.05], [1.123, 2.56, 8.24], [5.542, 7.704, 0.208], [2.203, 6.404, 3.865], [7.331, 8.016, 6.928], [7.865, 8.342, 3.812], [1.506, 7.777, 5.241], [2.563, 0.076, 0.569], [8.203, 2.625, 7.448], [3.145, 6.209, 6.257], [0.048, 3.691, 4.837], [1.122, 3.926, 6.993], [7.297, 1.945, 1.21], [4.785, 2.588, 4.682], [5.776, 6.67, 3.811], [8.135, 4.249, 1.883], [6.828, 4.217, 6.131], [7.792, 6.973, 2.228], [5.878, 3.472, 2.4], [7.625, 0.165, 1.13], [3.964, 8.088, 5.061], [0.644, 8.51, 0.804], [7.983, 6.251, 4.813], [3.211, 4.0, 8.415], [5.191, 5.18, 7.674], [5.843, 6.041, 1.454], [4.927, 4.806, 5.469], [6.26, 0.791, 2.081], [5.528, 0.416, 4.407], [4.203, 7.962, 2.277], [0.42, 1.029, 6.916], [7.801, 5.927, 7.286], [2.084, 4.606, 2.057], [6.325, 4.345, 4.514], [3.475, 2.998, 6.571]], "C": [[7.907, 7.201, 8.356], [0.669, 6.512, 1.824], [4.775, 1.791, 0.982], [0.75, 7.04, 0.426], [1.906, 7.197, 2.478], [4.998, 0.265, 1.277], [8.474, 2.585, 3.679], [1.687, 0.892, 1.523], [3.594, 1.746, 4.171], [4.55, 3.647, 7.808], [3.787, 0.468, 6.461], [1.51, 0.038, 2.694], [6.955, 7.252, 0.924], [3.771, 2.915, 1.643], [7.312, 6.95, 3.621], [6.647, 4.617, 1.561], [1.488, 0.074, 6.66], [2.403, 2.486, 3.597], [3.126, 1.609, 5.74], [1.11, 1.78, 4.154], [0.887, 0.303, 3.933], [7.054, 1.753, 5.578], [7.155, 2.042, 4.081], [2.347, 3.026, 2.069], [8.448, 2.698, 2.063], [2.756, 8.389, 7.478], [5.136, 0.947, 6.923], [1.236, 2.31, 1.355]], "N": [[4.924, 6.624, 2.57], [4.476, 3.841, 2.277], [7.022, 2.531, 8.38], [4.938, 6.201, 0.253], [5.834, 8.175, 7.299], [0.94, 6.405, 4.898], [4.732, 5.871, 6.421], [5.63, 1.488, 5.607], [5.926, 2.163, 1.803], [6.76, 0.765, 3.549], [6.09, 3.044, 3.892], [2.277, 3.224, 7.6], [7.632, 4.808, 4.88], [5.297, 5.269, 4.132], [0.747, 5.36, 7.24], [6.756, 4.858, 7.502], [7.776, 0.669, 6.124], [2.772, 5.082, 3.433], [7.647, 2.943, 6.105], [2.911, 7.158, 5.016], [2.636, 5.159, 0.594], [7.291, 6.727, 6.129], [4.104, 0.414, 3.759], [3.001, 7.447, 1.458], [0.699, 5.082, 2.02], [2.858, 6.894, 7.579], [5.374, 7.596, 4.924], [3.928, 3.742, 5.329], [1.372, 4.014, 5.422]]}}, "run_times": ["melt and quenches on learned NEPs in LAMMPS, and an anneal on PET-MAD-S 1.6, 6 runs (100 atoms): 6,522 to 7,109 s each on 4 vCPUs (AMD EPYC).", "r²SCAN+rVV10 relaxation in VASP, 5 runs (100 atoms): 316 to 839 s each on 16 vCPUs (AMD EPYC, Intel Xeon).", "r²SCAN response to a field in VASP, 3 runs (100 atoms): 384 to 759 s each on 16 vCPUs (AMD EPYC).", "r²SCAN+rVV10 force constants in VASP, with no result, 2 runs: 346 to 413 s each on 16 vCPUs (AMD EPYC).", "r²SCAN+rVV10 elastic constants in VASP, with no result: 226 s on 16 vCPUs (Intel Xeon).", "HSE06 levels in VASP, 3 runs (100 atoms): 49 to 113 s each on 16 vCPUs (AMD EPYC).", "r²SCAN optical spectrum in VASP, 3 runs (100 atoms): 151 to 179 s each on 16 vCPUs (AMD EPYC, Intel Xeon).", "r²SCAN+rVV10 force constants in VASP (100 atoms): 627 s on 16 vCPUs (AMD EPYC).", "r²SCAN+rVV10 elastic constants in VASP, 4 runs (100 atoms): 530 to 664 s each on 16 vCPUs (AMD EPYC, Intel Xeon)."]}